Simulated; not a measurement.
{"formula": "Ca3InP3", "space_group": "Pnma", "property": "surface energy and band edges", "of": {"face": "(0 0 1)", "termination": "Ca, with Ca at 1.30 Å and P at 1.46 Å beneath it as cut"}, "method": {"name": "r²SCAN on a slab, with HSE06 for the band edges that are marked so", "program": "dft", "known_error": "In our tests on ten faces, ionisation energies were on average 0.4 eV off in HSE06 and 0.8 in r²SCAN, and up to 1.1 and 1.7 too low (MgO), and seven faces' affinities 0.3 and 0.4 eV off on average, and up to 0.9 and 1.2; the surface energy is untested."}, "notes": ["The band edges are the crystal's own, and leave out the face's states in the gap.", "The cut parts a slightly buckled plane of atoms, and a face that ends in the whole plane can have very different values.", "The cut breaks 16.0 Ca–P (2.94 to 3.36 Å) bonds per nm², for the two new faces together.", "The slab is bare and stoichiometric. A learned potential (PET-OMat) chose its cut and starting positions, from which r²SCAN relaxed it, with its middle held. A reconstruction may have been missed.", "The remaining notes are on the crystal's structure and ground state.", "The gap in r²SCAN is typically 20 to 30% too narrow, by our tests."], "structure": {"cell": {"a": 12.064, "b": 4.145, "c": 13.512}, "sites": [["Ca", "4c", 0.0665, 0.25, 0.1016], ["Ca", "4c", 0.2698, 0.25, 0.2896], ["Ca", "4c", 0.3471, 0.25, 0.0053], ["In", "4c", 0.0508, 0.25, 0.7], ["P", "4c", 0.0511, 0.25, 0.367], ["P", "4c", 0.1028, 0.25, 0.8865], ["P", "4c", 0.2526, 0.25, 0.6287]], "relaxed_in": "r²SCAN", "starting_structure": "a calculated one from the Materials Project", "slab": {"atoms": 56, "thickness_A": 27.0, "surface_cell": {"a": 4.15, "b": 12.06, "gamma": 90.0}}}, "values": {"surface_energy_J_per_m2": 0.68, "ionisation_energy_eV": 2.78, "electron_affinity_eV": 1.47, "ionisation_energy_hse06_eV": 3.0, "electron_affinity_hse06_eV": 1.32, "gap_at_face_eV": 1.17, "empty_surface_states_below_conduction_bottom_eV": 0.14, "tensile_surface_stress_averaged_over_directions_N_per_m": -0.8, "outer_atoms_move_out_from_slab_middle_A": {"Ca": -0.32}}, "ground_state": {"method": "r²SCAN", "program": "dft", "energy_above_hull_meV_per_atom": 0, "magnetic_order": "none"}, "run_times": {"this_property": ["The learned potential PET-OMat, first guess at the structure, which DFT may not use (28 atoms): 10 s on 4 vCPUs (AMD EPYC).", "The learned potential PET-OMat, screening and relaxations of candidate slabs, 4 runs: from 73 s (at most 128 atoms, 1 face) to 5.7 min (at most 128 atoms, 12 faces) on 16 vCPUs (AMD EPYC), summing to 12 min.", "r²SCAN relaxation in a fixed cell, 2 runs (28 atoms, 8 k-points, cell with vacuum): 57 s (4 steps) and 2.0 min (5 steps) on 4 vCPUs.", "r²SCAN single point, 4 runs (28 atoms): from 23 s to 60 s (both of those: 10 k-points, cell with vacuum) on 4 vCPUs, summing to 2.3 min.", "r²SCAN relaxation in a fixed cell, 4 runs (cell with vacuum): from 40 s (56 atoms, 8 k-points, 4 steps) to 2.4 min (84 atoms, 12 k-points, 4 steps) on 16 vCPUs (Intel Xeon), summing to 5.8 min.", "r²SCAN single point, 6 runs: from 17 s (56 atoms, 4 k-points, cell with vacuum) to 1.7 min (84 atoms, 14 k-points, cell with vacuum) on 16 vCPUs (Intel Xeon), summing to 4.2 min.", "r²SCAN single point, 2 runs (28 atoms, 3 k-points, cell with vacuum): 18 to 23 s each on 4 vCPUs (Intel Xeon).", "r²SCAN single point with band energies, 3 runs (cell with vacuum): from 80 s (56 atoms, 10 k-points, bands at 21 k-points) to 3.4 min (84 atoms, 14 k-points, bands at 15 k-points) on 16 vCPUs (Intel Xeon), summing to 6.7 min.", "r²SCAN single point with band energies, 2 runs (28 atoms, bands at 1 k-point): 28 s (12 k-points) and 36 s (24 k-points) on 4 vCPUs (Intel Xeon).", "HSE06 single point with band energies (28 atoms, 12 k-points, bands at 1 k-point): 39 s on 32 vCPUs (AMD EPYC).", "HSE06 single point, 3 runs (cell with vacuum): from 27 s (28 atoms, 3 k-points) to 2.7 min (56 atoms, 4 k-points) on 16 vCPUs (Intel Xeon), summing to 3.7 min.", "Together these used 9.4 vCPU-hours.", "These runs were for 3 cuts of its faces together."]}}